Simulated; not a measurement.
{"formula": "Co2SiO4", "space_group": "Pnma", "property": "the elastic constants, and the bulk, shear and Young's moduli", "method": {"name": "small strains, starting from the crystal as relaxed in r²SCAN+rVV10", "program": "our DFT code", "run_in": "r²SCAN+rVV10", "as_run": ["Our DFT code strained the relaxed crystal, in r²SCAN+rVV10."], "in_general": "The cell is strained slightly along each independent direction, its atoms are relaxed, and the elastic constants are read from the stresses, in the ground state's own method and magnetic order. The moduli are Hill's means for a dense polycrystal at 0 K. They say how a perfect crystal gives at first, and nothing of when it yields or breaks. Our DFT code, VASP or ABINIT gives the forces and stresses, and our own scripts fit the constants to them. Outside our DFT code they also relax the atoms, and they correct VASP's stress for its cutoff."}, "notes": ["Our DFT code strained the relaxed crystal, in r²SCAN+rVV10."], "values": {"bulk_modulus_in_GPa": 157, "shear_modulus_in_GPa": 64, "Young's_modulus_in_GPa": 168}, "structure": {"cell": {"a": 10.184, "b": 5.952, "c": 4.776}, "sites": [["Co", "4a", 0, 0, 0], ["Co", "4c", 0.2253, 0.25, 0.4929], ["Si", "4c", 0.4052, 0.25, 0.9282], ["O", "4c", 0.0532, 0.25, 0.7137], ["O", "4c", 0.408, 0.25, 0.2681], ["O", "8d", 0.1644, 0.5315, 0.2804]], "relaxed_in": "r²SCAN+rVV10", "starting_structure": "a measured one from the Crystallography Open Database"}, "notes_on_the_results": {"notes": ["Elastic constants in GPa (atoms relaxed under strains of about 1%, x along a and y in the plane of a and b, averaged over magnetic domains): C₁₁ = 205, C₁₂ = 108, C₁₃ = 116, C₂₂ = 236, C₂₃ = 118, C₃₃ = 312, C₄₄ = 67.8, C₅₅ = 66.4, C₆₆ = 52.4.", "A polycrystal, by Hill's mean: bulk modulus 157 GPa, shear modulus 63.7 GPa, Young's modulus 168 GPa, Poisson's ratio 0.32."]}, "run_times": {"this_calculation": ["Our DFT code, r²SCAN+rVV10 relaxation in a fixed cell for the elastic constants, 9 runs (56 atoms, 36 k-points, spin-polarised): from 6.5 min (3 steps) to 45 min (10 steps) on 16 vCPUs, summing to 3.5 h."]}}